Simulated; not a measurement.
{"formula": "Ca2NiFeN2", "space_group": "Pmmm", "property": "magnetic ground state among collinear orders", "method": {"name": "r²SCAN", "program": "dft", "known_error": "On metals of V to Ni other than oxides and halides in our tests, it told rightly whether a magnet has a net moment or is an antiferromagnet in 82 of 96, made strong magnets' net moments 14% too large on average, and gave moments to 13 of 22 that have no magnetic order. Its competing phases and elements may have used any of our builds. Put on one zero, their energies agreed within 0.13 meV per atom in nine of ten, but about one magnetic run in fifty ended in another state."}, "notes": ["The moments are spins alone, and a site's is that within a sphere whose radius is about 0.4 of its atom's shortest bond.", "A label such as N2 counts that element's sites, in the structure's order.", "Plain r²SCAN's moments in the antiferromagnetic metals that we tested were about right where the measured ones are large, but 1 to 2 μB too high where those are about 2 μB or less. Plain r²SCAN also gives moments, small or large, to many metals that have no magnetic order."], "caution": "Some of these results are doubtful; see the notes after them.", "structure": {"cell": {"a": 3.534, "b": 3.644, "c": 7.039}, "sites": [["Ca", "2q", 0, 0, 0.2468], ["Ni", "1f", 0.5, 0.5, 0], ["Fe", "1h", 0.5, 0.5, 0.5], ["N", "1d", 0.5, 0, 0.5], ["N", "1e", 0, 0.5, 0]], "relaxed_in": "r²SCAN", "starting_structure": "a calculated one from the Open Quantum Materials Database"}, "values": {"magnetic_order": "antiferromagnetic", "kind_of_order_is_decided_in_this_method": true, "net_moment_μB_per_formula_unit": 0.0, "site_moments_μB": {"Ni": [0.62, -0.62, 0.0], "Fe": [2.27, -2.27], "N2": [0.15, -0.15]}, "list_of_orders": [{"order": "the ground state's order (spins opposed in half of the Fe–Fe pairs at 3.52 Å, all at 3.72 Å and half at 6.96 Å)", "energy_meV_per_magnetic_atom": -181}, {"order": "spins opposed in none of the Fe–Fe pairs at 3.52 Å, all at 3.72 Å and none at 6.96 Å", "energy_meV_per_magnetic_atom": -181}, {"order": "spins opposed in half of the Fe–Fe pairs at 3.52 Å, all at 3.72 Å and none at 6.96 Å", "energy_meV_per_magnetic_atom": -180}, {"order": "spins opposed in none of the Fe–Fe pairs at 3.52 Å, all at 3.72 Å and half at 6.96 Å", "energy_meV_per_magnetic_atom": -178}, {"order": "parallel spins", "energy_meV_per_magnetic_atom": 0}]}, "ground_state": {"method": "r²SCAN", "program": "dft", "energy_above_hull_meV_per_atom": 29}, "notes_on_the_results": {"notes": ["By their coarse meshes of k-points, the list's energies can be several meV off.", "Spins are opposed in half of the Fe–Fe pairs at 3.53 Å and in all at 3.64 Å. The pairs that N bridges at over 140° are Fe–N–Fe at 3.64 Å (180°), all opposed.", "This is the lowest state found from 12 collinear starts. The list's distances and energies, per magnetic atom, are from rougher runs with fewer k-points, on the structure relaxed from parallel spins. With the two compared states relaxed and with the full k-points, this state lies 204 meV per magnetic atom below parallel spins. The list leaves out further states, from −176 up. The atoms that count as magnetic here are half of the Ni and all of the Fe.", "The ground state's bands, in r²SCAN, touch or overlap only slightly, and that functional can close a real gap."]}}